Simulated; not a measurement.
{"formula": "Mo3Cr3Si2", "space_group": "R32", "property": "magnetic ordering temperature, exchange couplings and magnons", "method": {"name": "r²SCAN linear response, with a classical Monte Carlo", "program": "The DFT code and UppASD 6.0.2"}, "notes": ["The spins are turned slightly, with all the electrons free to relax, and the energy is mapped on E = −Σ J e·e over pairs of unit vectors, so a positive J favours parallel spins.", "The model leaves out anisotropy, which can hold a collinear order against a small gain.", "The Curie–Weiss temperature is much rougher than an ordering temperature, and can have the wrong sign where couplings compete.", "A coupling's neighbours are the number of such pairs that an atom of its first site has, on average.", "The remaining notes are on the crystal's structure and ground state.", "r²SCAN puts the magnetic metals Cr, Fe and Co too low in energy beside many of their compounds, so one that has been made can seem unstable, most of all where that element is among its competing phases.", "r²SCAN can give a metal moments that are too large, or that the real one lacks, and can choose the wrong order."], "caution": "Some of these results are doubtful; see the notes after them.", "values": {"curie_temperature_K": null, "mean_field_temperature_K": null, "curie_weiss_temperature_K": 33, "model_keeps_the_order": false, "magnon_bandwidth_meV": null, "mean_spins_with_what_they_induce_μB": {"Cr": 0.62}, "chief_couplings": [{"pair": "Cr–Cr", "distance_Å": 2.88, "neighbours": 2, "spins": "67% opposed", "J_meV": -4.7}, {"pair": "Cr–Cr", "distance_Å": 2.9, "neighbours": 2, "spins": "67% opposed", "J_meV": -5.2}, {"pair": "Cr–Cr", "distance_Å": 4.4, "neighbours": 8, "spins": "67% opposed", "J_meV": {"from": -2.8, "to": -0.8}}, {"pair": "Cr–Cr", "distance_Å": 4.71, "neighbours": 0.667, "spins": "parallel", "J_meV": 22.8}, {"pair": "Cr–Cr", "distance_Å": 4.71, "neighbours": 1.33, "spins": "parallel", "J_meV": 13.1}, {"pair": "Cr–Cr", "distance_Å": 4.71, "neighbours": 4, "spins": "parallel", "J_meV": 0.0}, {"pair": "Cr–Cr", "distance_Å": 5.51, "neighbours": 2.67, "spins": "opposed", "J_meV": -1.8}, {"pair": "Cr–Cr", "distance_Å": 5.51, "neighbours": 1.33, "spins": "parallel", "J_meV": -1.0}, {"pair": "Cr–Cr", "distance_Å": 7.26, "neighbours": 12, "spins": "67% opposed", "J_meV": {"from": -0.6, "to": 0.9}}, {"pair": "Cr–Cr", "distance_Å": 9.42, "neighbours": 0.667, "spins": "parallel", "J_meV": 3.4}, {"pair": "Cr–Cr", "distance_Å": 9.42, "neighbours": 1.33, "spins": "parallel", "J_meV": 1.8}, {"pair": "Cr–Cr", "distance_Å": 9.42, "neighbours": 4, "spins": "parallel", "J_meV": -0.3}]}, "structure": {"cell": {"a": 6.666, "c": 8.147}, "sites": [["Mo", "9d", 0.2495, 0, 0], ["Cr", "9e", 0.7489, 0, 0.5], ["Si", "6c", 0, 0, 0.2583]], "relaxed_in": "r²SCAN", "starting_structure": "a calculated one from the Materials Project"}, "ground_state": {"method": "r²SCAN", "program": "dft", "energy_above_hull_meV_per_atom": 74, "magnetic_order": "ferrimagnetic"}, "notes_on_the_results": {"notes": ["In this calculation it is a metal. The moment on Mo (0.16 μB) counts as induced, and not as a spin. Induced moments are by Hirshfeld's partitioning.", "All of one atom's couplings add up to: Cr +52.0 meV. In such a sum each counts as positive where it favours this order. The model fades them out between 12 and 24 Å, and each sum is of the faded ones, though the chief couplings are given whole. Pairs that the crystal's symmetry relates have different couplings in this order, which no Heisenberg model on a rigid lattice would give. The couplings are therefore averaged, and then add up to: Cr +47.3 meV. In the model, parallel spins lie 20 meV per spin above this order, with the structure held.", "Cooled in UppASD, the model ends in a spiral or canted state, 2.5 meV per spin below this order. That gain is 9.5% of the cooled state's energy. In that state the Cr–Cr pairs at 2.90 Å that are parallel in this order have a mean cosine of −0.50, and the Cr–Cr pairs at 4.40 Å that are parallel in this order have a mean cosine of −0.50. That is for the averaged couplings. With those that were calculated, a small turn lowers this order's energy.", "In a classical Monte Carlo (UppASD) the cooled state orders at 120 K, against 202 K in mean field. Since that state isn't the collinear order that was calculated, neither of its temperatures is given as a value. Couplings from small turns may not hold so far from the calculated order, so they suggest only that turning some spins would lower it. Moments this small change their size as they turn, which the model leaves out, so the temperatures may be wrong by a factor of two or more. In a ferrimagnet the Curie–Weiss temperature describes only the susceptibility far above the transition, and says little about the transition itself.", "The response is on a k-mesh of 864 points, with a smearing of 0.1 eV.", "A metal's distant couplings converge slowly. In our test on 142 metals of up to 16 atoms, by the force theorem, a k-mesh 1.5 times as fine, with the couplings faded out by 36 Å, changed the mean-field temperature by a median 1%. It changed those stiffnesses and magnon speeds that we would give as values by a median 3%, and one in ten by over 14%, and it reversed the order's stability against small turns in 9 of the metals."]}, "run_times": {"this_property": ["r²SCAN single point (8 atoms, 128 k-points, spin-polarised, light settings): 18 s on 4 vCPUs (AMD EPYC).", "r²SCAN single point with exchange couplings (8 atoms, 864 k-points, spin-polarised): 13 min on 16 vCPUs (Intel Xeon).", "UppASD, classical Heisenberg Monte Carlo temperature scan with the model's ground state (3 spins and 2,495 couplings per cell, supercells of some thousands of spins): 7.3 min on 4 vCPUs (AMD EPYC).", "Together these used 3.9 vCPU-hours."]}}